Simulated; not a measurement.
{"material": "amorphous SiO₂/largely crystalline HfO₂ with an oxide layer of Tc, at 10.9×10¹⁴ cations/cm²", "family": "thinner and thicker dipole layers between amorphous silica and largely crystalline hafnia", "design": {"dopant": "Tc", "codopant": null, "share": 50, "cations": 12}, "added_cations_1e14_per_cm2": {"Tc": 10.88}, "method": "Learned potentials made this structure. NEP89 quenched the two films, and PET-MAD relaxed them, and then, with every mass set to 25 u, melted the middle of the stack at 5000 K, held it at 3200 K for 4.5 ps, cooled it to 1400 K in 9 ps and then to 100 K, and relaxed it. r²SCAN at 500 eV (PAW, Γ point, dipole correction) then relaxed it for up to 12 steps, towards 0.12 eV/Å. Atoms tagged 0 stayed where the potentials put them, and those tagged 2 moved as one body. The undoped stacks' and crystalline oxides' values were calculated beforehand in the DFT code, with the same PAW files. A threshold shift is the vacuum step of a blank, which is the same stack with a layer of HfO₂, less this stack's. In trials with Tc alone, at eight cations a cell, no chain of bonds joined the silica to the hafnia in 8 of 11 cells. The shift of such a cell is that of two separate faces with the oxide between them, and not of a bonded gate stack. The blank's layer has as many cations as this one. What HSE06 adds to the blank is taken from a blank with eight. No cell was tested for whether bonds still join the silica to the hafnia.", "check_against_measurements": "At this dose the method failed its check. With La, Al and Y, mean shifts from the blank were 0.37 V off, where predicting no shift gives 0.29, though the three came out in the measured order. From the stack with no layer, which wasn't the check's zero, they were 0.20 V off. The measured values were interpolated or scaled from other doses, and the other elements and quantities are unchecked at this one. No measured shift was compared for Tc.", "limits": "There is no silicon channel, gate metal or fixed charge, and the layer was put at the interface by hand. The potentials have no explicit long-range electrostatics. PET-MAD's energies favour large dipoles more than r²SCAN's do, so it probably exaggerates differences between layers. The slab's free faces can set its gap. The melt's height is fixed by an assumed volume for each oxide, which the added thickness mostly repeats.", "note": "This is one small glass. Its step scatters from glass to glass by 0.6 to 1.2 V, depending on the layer, so only the mean of many is a prediction. A state's shares are as the DFT code divides it among the atoms, and another division would give other shares.", "zero_of_the_shifts": "The blank only adds HfO₂ to HfO₂, which should shift nothing, yet its vacuum step lies 0.41 ± 0.05 V from that of the stack with no layer, for an unknown cause. So the zero of these shifts is unsure by about that much, and those from the blank were mostly more negative than the measured ones.", "left_out_of_the_mean_because": "the gap was under 0.2 eV", "r2SCAN": {"vacuum_step_hafnia_less_silica_eV": 0.009, "slab_gap_eV": 0.062, "highest_filled_state_shares": {"Si": 0.0, "O": 0.93, "Hf": 0.05, "Tc": 0.02}, "lowest_empty_state_shares": {"Si": 0.01, "O": 0.49, "Hf": 0.0, "Tc": 0.5}, "threshold_shift_V": -1.525, "largest_force_left_eV_per_angstrom": 1.353, "dopants": {"Tc": {"effective_coordination_number": 4.15, "oxygen_bond_angstrom": 1.739, "share_of_its_oxygens_on_Si": 0.08, "share_of_its_oxygens_on_Hf": 0.37}}, "Si_O_Si_bridges": 46, "oxygens_on_one_Si": 4, "O_O_bonds": 0}, "structure_from_the_learned_potentials": {"cell_angstrom": [10.5, 10.5, 35.0], "elements": "Si Si O O O Si O Si Si O O Si O O Si O O O O O O Si O O Si Si Si Si O O O Si O O O O Si O Si O O O O O Si O O O Si O O Si O Si O O Si O O O Si O Si O O O O O Si O Si O Hf O Hf O O O O O O O O O Hf Hf Hf Hf O O O O O O O Hf Hf Hf O O O O O Hf Hf O O O O Hf O Hf O O O Hf O Hf Hf O Hf O O Hf O O O O Hf Hf Hf O Hf O O O O O Hf O Hf O O O O Tc O O O O O Tc Tc O O O O O O Tc O O O O O O Tc O Tc Tc O Tc O O O O O O O Tc O O O O O O Tc Tc O O O O O O O O O Tc", "tags": "110100111011100001001011010000100110001000000011011111000101111100111011111111111121212121222112112221222221222212122122121212212121112121111222111111111111111111111111111111111111111111111111111111", "positions_angstrom": [[9.765, 6.301, 11.68], [5.772, 7.543, 9.386], [6.332, 1.3, 5.048], [3.231, 4.423, 12.236], [5.314, 8.679, 8.255], [4.929, 1.329, 5.901], [3.543, 1.821, 11.514], [8.467, 3.648, 10.372], [1.123, 10.033, 13.193], [9.841, 3.925, 6.775], [7.141, 3.288, 11.211], [8.74, 0.095, 12.675], [1.131, 3.389, 11.329], [1.359, 10.039, 5.294], [8.41, 9.022, 7.242], [3.289, 8.158, 5.474], [5.456, 6.79, 6.271], [9.099, 4.968, 11.065], [3.045, 9.826, 7.487], [9.927, 9.384, 6.813], [4.52, 6.639, 9.876], [8.284, 3.799, 7.236], [1.401, 0.994, 10.208], [10.344, 0.483, 12.791], [10.483, 0.13, 5.939], [9.476, 8.102, 14.029], [7.74, 1.018, 5.822], [6.879, 6.454, 6.965], [4.402, 2.863, 5.981], [0.426, 1.409, 6.81], [8.497, 9.988, 11.207], [3.821, 6.833, 6.254], [3.861, 0.31, 5.211], [5.403, 2.949, 12.984], [0.215, 6.619, 20.767], [8.003, 7.577, 6.637], [0.567, 2.962, 7.201], [3.082, 6.84, 7.732], [0.513, 2.341, 10.275], [7.867, 2.301, 6.808], [8.279, 9.181, 8.834], [9.19, 0.723, 5.068], [6.716, 6.516, 8.585], [3.444, 5.372, 5.627], [4.472, 10.071, 8.26], [1.948, 3.514, 6.626], [7.647, 1.271, 12.899], [3.918, 10.421, 9.794], [2.856, 9.693, 5.857], [9.186, 6.776, 13.128], [9.416, 2.323, 10.592], [3.478, 5.812, 8.925], [6.688, 8.137, 10.585], [6.978, 2.746, 12.721], [8.104, 3.951, 8.828], [0.556, 2.949, 8.819], [3.469, 4.04, 6.577], [0.495, 8.597, 13.634], [7.447, 10.14, 6.604], [4.645, 7.936, 13.338], [3.829, 2.956, 12.636], [4.225, 6.524, 15.642], [1.889, 4.815, 11.367], [0.854, 5.956, 11.899], [3.98, 4.497, 8.082], [5.157, 0.792, 7.435], [2.298, 5.326, 9.891], [8.498, 9.365, 13.713], [2.821, 0.519, 10.857], [7.414, 4.981, 6.54], [8.234, 8.66, 10.353], [9.375, 7.533, 10.668], [7.78, 4.136, 22.027], [7.072, 5.89, 16.905], [7.592, 6.67, 25.753], [2.024, 4.46, 22.471], [9.619, 4.162, 22.879], [9.365, 7.663, 26.204], [5.9, 7.959, 26.278], [0.033, 9.174, 21.629], [4.723, 7.734, 23.964], [7.418, 0.013, 24.226], [2.361, 9.633, 29.944], [0.383, 5.151, 24.781], [2.359, 2.948, 28.418], [0.261, 4.519, 21.176], [5.858, 8.197, 28.424], [2.217, 3.977, 24.666], [4.109, 6.794, 27.938], [5.8, 3.912, 22.599], [9.36, 9.629, 29.949], [7.608, 9.316, 28.131], [2.358, 1.572, 29.891], [6.482, 3.263, 20.059], [2.438, 7.921, 26.222], [4.111, 0.283, 29.516], [5.768, 3.889, 24.688], [3.995, 4.594, 22.006], [2.359, 6.823, 29.894], [0.609, 9.316, 28.128], [0.612, 6.795, 27.937], [8.96, 5.09, 26.232], [0.609, 4.066, 28.126], [5.859, 2.949, 28.418], [7.61, 0.282, 29.517], [2.357, 4.381, 29.945], [7.607, 6.796, 27.938], [5.908, 2.678, 26.259], [4.108, 1.545, 27.934], [7.61, 5.532, 29.517], [0.612, 1.544, 27.933], [9.359, 2.948, 28.418], [8.941, 4.542, 20.492], [5.86, 4.377, 29.948], [9.386, 0.239, 26.193], [4.109, 5.532, 29.519], [7.61, 1.544, 27.934], [5.872, 9.467, 24.735], [0.61, 5.532, 29.516], [9.36, 6.819, 29.891], [0.759, 6.837, 25.867], [4.11, 4.067, 28.13], [3.696, 2.712, 21.098], [9.359, 8.198, 28.422], [2.291, 0.22, 25.997], [4.112, 9.319, 28.127], [9.359, 1.568, 29.887], [5.86, 0.176, 26.319], [2.36, 8.199, 28.421], [4.113, 6.672, 25.704], [0.61, 0.283, 29.514], [2.45, 5.47, 25.991], [4.002, 1.208, 25.785], [9.304, 2.731, 26.28], [5.859, 9.626, 29.952], [4.0, 2.809, 24.441], [9.36, 4.379, 29.945], [2.26, 2.746, 26.298], [7.673, 1.184, 25.8], [7.586, 0.767, 19.238], [0.597, 1.178, 25.856], [5.86, 1.567, 29.886], [7.61, 4.067, 28.128], [5.856, 6.818, 29.893], [0.593, 7.626, 23.939], [2.792, 5.213, 18.634], [9.272, 6.884, 18.162], [2.54, 9.165, 22.748], [3.978, 5.004, 19.909], [0.68, 2.521, 20.891], [9.253, 7.709, 15.587], [0.906, 9.128, 23.082], [7.913, 7.33, 16.877], [7.764, 2.824, 24.386], [9.44, 4.384, 16.076], [1.905, 0.097, 14.516], [4.012, 9.299, 15.675], [1.466, 2.482, 16.207], [4.057, 1.33, 16.402], [5.965, 7.375, 22.512], [7.169, 2.9, 16.571], [8.09, 2.03, 21.784], [2.68, 6.851, 18.286], [0.391, 8.899, 19.03], [3.14, 2.459, 14.041], [4.851, 0.462, 13.945], [9.317, 3.991, 24.866], [2.277, 9.986, 12.023], [9.884, 7.729, 19.65], [2.248, 1.724, 21.186], [7.122, 6.231, 21.831], [3.542, 0.872, 14.897], [3.249, 4.438, 17.226], [6.1, 8.831, 21.731], [9.302, 1.732, 15.335], [1.232, 4.697, 19.266], [7.809, 5.172, 24.158], [6.614, 7.939, 15.366], [2.364, 0.198, 20.513], [1.253, 1.62, 17.664], [4.377, 0.055, 24.217], [0.376, 10.456, 24.029], [2.356, 2.242, 18.877], [1.605, 10.496, 17.338], [0.381, 2.775, 24.488], [7.143, 7.687, 23.974], [8.435, 3.163, 15.505], [4.868, 7.934, 15.004], [2.166, 1.445, 22.847], [7.76, 3.658, 13.832], [10.152, 1.776, 18.197], [5.601, 0.832, 21.151], [5.829, 5.474, 25.926], [4.032, 5.217, 24.061], [4.563, 6.559, 21.768], [8.478, 8.416, 20.241], [7.219, 8.51, 17.83], [6.922, 1.65, 20.508]]}, "structure_after_r2SCAN": {"cell_angstrom": [10.5, 10.5, 35.0], "elements": "Si Si O O O Si O Si Si O O Si O O Si O O O O O O Si O O Si Si Si Si O O O Si O O O O Si O Si O O O O O Si O O O Si O O Si O Si O O Si O O O Si O Si O O O O O Si O Si O Hf O Hf O O O O O O O O O Hf Hf Hf Hf O O O O O O O Hf Hf Hf O O O O O Hf Hf O O O O Hf O Hf O O O Hf O Hf Hf O Hf O O Hf O O O O Hf Hf Hf O Hf O O O O O Hf O Hf O O O O Tc O O O O O Tc Tc O O O O O O Tc O O O O O O Tc O Tc Tc O Tc O O O O O O O Tc O O O O O O Tc Tc O O O O O O O O O Tc", "tags": "110100111011100001001011010000100110001000000011011111000101111100111011111111111121212121222112112221222221222212122122121212212121112121111222111111111111111111111111111111111111111111111111111111", "positions_angstrom": [[9.737, 6.276, 11.669], [5.768, 7.539, 9.387], [6.332, 1.3, 5.048], [3.26, 4.453, 12.162], [5.314, 8.679, 8.255], [4.929, 1.329, 5.901], [3.492, 1.819, 11.563], [8.459, 3.618, 10.367], [1.108, 9.959, 13.179], [9.841, 3.925, 6.775], [7.116, 3.214, 11.158], [8.741, 0.053, 12.698], [1.139, 3.385, 11.32], [1.359, 10.039, 5.294], [8.41, 9.022, 7.242], [3.289, 8.158, 5.474], [5.456, 6.79, 6.271], [9.072, 4.934, 11.07], [3.045, 9.826, 7.487], [9.927, 9.384, 6.813], [4.518, 6.627, 9.869], [8.284, 3.799, 7.236], [1.404, 0.984, 10.205], [10.347, 0.438, 12.784], [10.483, 0.13, 5.939], [9.469, 8.044, 14.032], [7.74, 1.018, 5.822], [6.879, 6.454, 6.965], [4.402, 2.863, 5.981], [0.426, 1.409, 6.81], [8.491, 9.949, 11.228], [3.821, 6.833, 6.254], [3.861, 0.31, 5.211], [5.401, 2.884, 12.974], [-0.366, 6.746, 20.941], [8.003, 7.577, 6.637], [0.567, 2.962, 7.201], [3.082, 6.84, 7.732], [0.519, 2.331, 10.273], [7.867, 2.301, 6.808], [8.279, 9.181, 8.834], [9.19, 0.723, 5.068], [6.716, 6.516, 8.585], [3.444, 5.372, 5.627], [4.472, 10.071, 8.26], [1.948, 3.514, 6.626], [7.644, 1.236, 12.907], [3.918, 10.44, 9.792], [2.856, 9.693, 5.857], [9.145, 6.744, 13.108], [9.423, 2.305, 10.588], [3.472, 5.812, 8.923], [6.681, 8.132, 10.579], [6.975, 2.703, 12.681], [8.104, 3.951, 8.828], [0.556, 2.949, 8.819], [3.469, 4.04, 6.577], [0.476, 8.518, 13.57], [7.447, 10.14, 6.604], [4.894, 7.926, 13.113], [3.832, 2.996, 12.621], [4.401, 6.085, 15.117], [1.879, 4.818, 11.341], [0.831, 5.944, 11.871], [3.98, 4.497, 8.082], [5.157, 0.792, 7.435], [2.268, 5.336, 9.86], [8.516, 9.337, 13.754], [2.816, 0.509, 10.872], [7.414, 4.981, 6.54], [8.226, 8.643, 10.35], [9.351, 7.496, 10.642], [6.884, 4.527, 22.244], [7.207, 5.728, 16.943], [6.645, 6.834, 25.959], [1.102, 4.576, 22.67], [8.72, 4.239, 23.029], [8.411, 7.76, 26.42], [4.944, 8.087, 26.474], [-1.105, 9.092, 21.804], [3.763, 7.894, 24.17], [6.438, 0.235, 24.42], [1.411, 9.739, 30.156], [-0.575, 5.308, 24.916], [1.409, 3.055, 28.631], [-0.611, 4.629, 21.355], [4.908, 8.304, 28.636], [1.288, 4.104, 24.855], [3.159, 6.901, 28.15], [4.895, 4.244, 22.802], [8.41, 9.735, 30.161], [6.658, 9.423, 28.344], [1.408, 1.679, 30.103], [5.38, 3.911, 19.971], [1.486, 8.035, 26.423], [3.161, 0.39, 29.728], [4.825, 4.038, 24.88], [3.078, 4.865, 22.209], [1.409, 6.929, 30.106], [-0.341, 9.422, 28.34], [-0.338, 6.902, 28.149], [8.043, 5.164, 26.425], [-0.341, 4.172, 28.338], [4.909, 3.056, 28.631], [6.66, 0.388, 29.729], [1.407, 4.488, 30.157], [6.657, 6.903, 28.15], [5.008, 2.814, 26.44], [3.158, 1.652, 28.147], [6.66, 5.639, 29.729], [-0.338, 1.651, 28.145], [8.409, 3.055, 28.63], [8.082, 4.898, 20.713], [4.91, 4.484, 30.16], [8.426, 0.319, 26.377], [3.159, 5.639, 29.731], [6.66, 1.651, 28.146], [4.916, 9.649, 24.93], [-0.34, 5.638, 29.728], [8.41, 6.926, 30.103], [-0.185, 6.94, 26.108], [3.16, 4.173, 28.342], [2.909, 2.875, 21.455], [8.409, 8.305, 28.635], [1.321, 0.316, 26.165], [3.162, 9.425, 28.339], [8.409, 1.675, 30.099], [4.9, 0.302, 26.536], [1.41, 8.305, 28.633], [3.159, 6.822, 25.922], [-0.34, 0.39, 29.727], [1.485, 5.58, 26.194], [3.029, 1.346, 25.996], [8.39, 2.807, 26.478], [4.909, 9.733, 30.165], [3.08, 2.977, 24.664], [8.41, 4.486, 30.158], [1.301, 2.839, 26.471], [6.722, 1.325, 26.03], [7.066, 1.904, 18.918], [-0.374, 1.27, 26.079], [4.91, 1.673, 30.098], [6.66, 4.173, 28.341], [4.906, 6.924, 30.106], [-0.38, 7.795, 24.195], [1.683, 5.431, 18.781], [9.147, 7.086, 18.248], [1.457, 9.3, 22.874], [2.775, 5.211, 20.131], [-0.065, 2.672, 20.972], [9.339, 7.634, 15.605], [-0.161, 9.237, 23.245], [7.947, 7.21, 16.827], [6.878, 3.04, 24.59], [9.538, 4.504, 15.889], [1.842, -0.05, 14.564], [4.331, 8.78, 15.662], [1.738, 2.001, 16.094], [4.125, 1.002, 16.39], [5.024, 7.619, 22.727], [7.303, 2.958, 16.428], [6.877, 2.485, 21.714], [1.444, 7.078, 18.533], [-0.237, 9.288, 19.446], [3.114, 2.702, 14.09], [4.326, 0.412, 13.892], [8.417, 4.095, 25.07], [2.264, 9.962, 12.019], [9.366, 7.975, 19.907], [1.452, 1.905, 21.525], [6.218, 6.567, 21.969], [3.234, 1.092, 14.971], [2.243, 4.775, 17.353], [5.109, 9.138, 22.05], [9.438, 1.849, 15.128], [0.158, 4.749, 19.297], [6.961, 5.406, 24.324], [6.859, 7.543, 15.13], [1.632, 0.4, 20.834], [1.233, 1.42, 17.721], [3.413, 0.232, 24.413], [-0.661, 10.619, 24.119], [1.923, 2.371, 18.941], [1.722, 10.326, 17.859], [-0.585, 2.913, 24.69], [6.208, 7.892, 24.186], [8.544, 3.255, 15.351], [5.09, 7.581, 14.759], [1.214, 1.671, 23.179], [7.784, 3.696, 13.707], [10.063, 1.51, 17.862], [4.789, 1.146, 20.232], [4.892, 5.614, 26.095], [3.048, 5.389, 24.259], [3.643, 6.81, 21.92], [7.747, 8.34, 20.047], [6.992, 8.358, 17.57], [6.006, 2.316, 20.165]]}, "run_times": ["melt and quench of 2 cells with the learned potential PET-MAD, 64 runs (198 atoms): 2,517 to 8,341 s each on 4 vCPUs (AMD EPYC, Intel Xeon).", "r²SCAN relaxation, 91 runs (198 atoms): 390 to 1,770 s each on 16 vCPUs (AMD EPYC, Intel Xeon).", "HSE06 single point (198 atoms): 1,706 s on 16 vCPUs (AMD EPYC).", "r²SCAN relaxation, 2 runs (198 atoms): 1,779 to 1,845 s each on 16 vCPUs (AMD EPYC, Intel Xeon)."]}